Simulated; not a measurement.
{"formula": "GdRe4Si2", "space_group": "Pnnm", "property": "altermagnetism and spin splitting", "method": {"name": "r²SCAN", "program": "dft", "known_error": "Its classing of a given order agreed with a second analysis for all 137 antiferromagnets in our tests, so it is as sure as the calculated order and structure."}, "notes": ["These values belong to the calculated collinear order, which may well not be the real one, and another order would have others.", "The values leave out spin–orbit coupling.", "The remaining notes are on the crystal's structure and ground state.", "r²SCAN can choose the wrong magnetic order in a metal."], "caution": "Some of these results are doubtful; see the notes after them.", "structure": {"cell": {"a": 7.13, "b": 7.614, "c": 4.144}, "sites": [["Gd", "2a", 0, 0, 0], ["Re", "4g", 0.1541, 0.3946, 0], ["Re", "4g", 0.4193, 0.1598, 0], ["Si", "4g", 0.2763, 0.6952, 0]], "relaxed_in": "r²SCAN", "starting_structure": "a calculated one from the Materials Project"}, "values": {"is_altermagnet": false, "largest_spin_moment_within_a_sphere_μB": 7.05, "best_other_order_less_best_altermagnet_meV_per_magnetic_atom": -1.0}, "ground_state": {"method": "r²SCAN", "program": "dft", "energy_above_hull_meV_per_atom": 0, "magnetic_order": "antiferromagnetic", "kind_of_order_is_decided_in_this_method": false}, "notes_on_the_results": {"notes": ["In the calculated order, spins are opposed in all of the Gd–Gd pairs at 4.14 Å and in half at 5.61 Å. The real crystal's pattern can be another.", "It isn't an altermagnet, since a translation takes one spin's atoms to the other's, which makes the two spins' bands the same at every k-point. Of the orders that were searched, the best altermagnet lies within 4 meV per Gd of it, which is too close to rank.", "The remaining notes are on the crystal's structure and ground state.", "The crystal's relaxation began in space group P4_2/mnm with 14 atoms in the primitive cell, and didn't keep that symmetry.", "The magnetic order is undecided, since the lowest states are too close to rank with confidence.", "The pattern of the opposed spins is in doubt, since the order that was lowest in rougher runs seems to lack a change of structure by which the ground state gained."]}}